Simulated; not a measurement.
{"formula": "Ca2YW2O8(AsO4)", "space_group": "I4_1/a", "property": "elastic stiffness", "method": {"name": "r²SCAN, from the stresses under strains of about 1% with the atoms relaxed, at 0 K", "program": "dft", "known_error": "In our tests of r²SCAN on semiconductors and insulators without moments, the bulk modulus was typically 6% from the measured one (167 crystals), and the shear modulus 4%, mostly too high (57)."}, "notes": ["The constants are the independent ones, in Voigt's notation, with x along a and y in the plane of a and b.", "The first three moduli are a polycrystal's, as Hill's means of Reuss's and Voigt's bounds, and they give the sound speeds and the Debye temperature. The hydrostatic bulk modulus is a single crystal's, in the limit of zero pressure. The minimum conductivity is Cahill's estimate of what vibrations alone would carry in the same solid fully disordered, at high temperature, and isn't the crystal's.", "An elastically stable crystal can still have unstable vibrations.", "The values leave out spin–orbit coupling.", "The remaining notes are on the crystal's structure and ground state.", "In a wide-gap oxide of Ti, V, Nb, Ta, Mo or W, the gap in r²SCAN is typically 0 to 15% below the measured edge of absorption, by our tests."], "structure": {"origin_choice": 2, "cell": {"a": 5.144, "c": 33.953}, "sites": [["Ca", "8e", 0, 0.25, 0.4591], ["Y", "4a", 0, 0.25, 0.125], ["W", "8e", 0, 0.25, 0.2978], ["As", "4b", 0, 0.25, 0.625], ["O", "16f", 0.1345, 0.0089, 0.2665], ["O", "16f", 0.1592, 0.474, 0.071], ["O", "16f", 0.1852, 0.0427, 0.5976]], "relaxed_in": "r²SCAN", "starting_structure": "a measured one from the Crystallography Open Database"}, "values": {"bulk_modulus_GPa": 112, "shear_modulus_GPa": 42.9, "young_modulus_GPa": 114, "poisson_ratio": 0.33, "elastically_stable": true, "elastic_constants_GPa": {"C11": 187, "C12": 104, "C13": 68.5, "C33": 159, "C44": 31.8, "C66": 69.3, "C16": -19.0}, "density_g_per_cm3": 5.94, "hydrostatic_bulk_modulus_GPa": 110, "bulk_modulus_bounds_GPa": [110, 113], "shear_modulus_bounds_GPa": [39.8, 46.0], "universal_anisotropy_index": 0.8, "bulk_over_shear_modulus": 2.6, "young_moduli_along_x_y_z_GPa": [110, 110, 127], "linear_compressibilities_along_x_y_z_per_TPa": [2.45, 2.45, 4.16], "longitudinal_sound_speed_km_per_s": 5.33, "transverse_sound_speed_km_per_s": 2.69, "mean_sound_speed_km_per_s": 3.01, "debye_temperature_K": 387, "minimum_lattice_thermal_conductivity_W_per_m_K": 1.1}, "measured": ["Measured: density 5.95 g/cm³ (paraniite-(Y), single crystal, calculated from X-ray cell)."], "ground_state": {"method": "r²SCAN", "program": "dft", "energy_above_hull_meV_per_atom": 0, "magnetic_order": "none"}, "run_times": {"this_property": ["r²SCAN relaxation in a fixed cell for the elastic constants, 5 runs (36 atoms, 49 k-points): from 21 s (3 steps) to 63 s (6 steps) on 16 vCPUs (AMD EPYC), summing to 4.1 min."]}}